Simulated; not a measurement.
{"formula": "Y3Ni6Ga2", "space_group": "Im-3m", "property": "surface energy and work function", "of": {"face": "(1 1 0)", "terminations": ["2 Y, with 5 Ni at 0.26 Å beneath it as cut", "Y2Ni2Ga2, with 2 Y at 1.83 Å beneath it as cut"]}, "method": {"name": "r²SCAN on a slab", "program": "dft", "known_error": "In our r²SCAN tests, work functions were 0.2 eV too low on average and up to 0.7 (37 faces of 16 crystals), and five elements' mean surface energies within 21% of measurement; compounds' are untested."}, "notes": ["The slab has no spin, so any moment that Ni would take up at the face is left out.", "The surface stress is rough: in our test on one face of a metal, it went from 0.8 to 1.9 N/m with the mesh and the thickness.", "The cut breaks 14.4 Y–Ni (2.76 to 2.99 Å), 10.8 Ni–Ni (2.56 to 2.92 Å), 10.8 Y–Ga (3.15 Å), 10.8 Y–Y (3.67 Å) and 7.2 Ni–Ga (2.45 Å) bonds per nm², for the two new faces together.", "The slab's two sides differ, so its energy and stress are their means, and any pair of numbers is in the order of the terminations.", "The slab is bare and stoichiometric. A learned potential (PET-OMat) chose its cut and starting positions, from which r²SCAN relaxed it, with its middle held. A reconstruction may have been missed, and no other thickness was tried."], "structure": {"cell": {"a": 8.85}, "sites": [["Y", "12e", 0.2929, 0, 0], ["Ni", "24h", 0, 0.3349, 0.3349], ["Ga", "8c", 0.25, 0.25, 0.25]], "relaxed_in": "r²SCAN", "starting_structure": "a calculated one from the Materials Project", "slab": {"atoms": 44, "thickness_A": 12.5, "surface_cell": {"a": 7.66, "b": 7.66, "gamma": 109.5}}}, "values": {"mean_surface_energy_J_per_m2": 1.47, "work_function_eV": [3.2, 3.63], "mean_tensile_surface_stress_averaged_over_directions_N_per_m": 1.5, "outer_atoms_move_out_from_slab_middle_A": [{"Y": 0.04}, {"Ni": -0.26, "Ga": 0.03, "Y": 0.05}]}, "ground_state": {"method": "r²SCAN", "program": "dft", "energy_above_hull_meV_per_atom": 0, "magnetic_order": "none"}, "run_times": {"this_property": ["The learned potential PET-OMat, first guess at the structure, which DFT may not use (22 atoms): 10 s on 4 vCPUs (AMD EPYC).", "The learned potential PET-OMat, screening and relaxations of candidate slabs, 3 runs (at most 112 atoms): from 56 s (1 face) to 3.0 min (7 faces) on 16 vCPUs, summing to 4.9 min.", "r²SCAN relaxation in a fixed cell, 5 runs (cell with vacuum): from 1.9 min (44 atoms, 25 k-points, 5 steps) to 3.3 min (66 atoms, 15 k-points, 4 steps) on 16 vCPUs (Intel Xeon), summing to 13 min.", "r²SCAN single point, 3 runs: from 2.5 min (22 atoms, 735 k-points) to 4.3 min (44 atoms, 64 k-points, cell with vacuum) on 4 vCPUs, summing to 11 min.", "r²SCAN single point, 4 runs (66 atoms, cell with vacuum): from 1.8 min (49 k-points) to 6.8 min (40 k-points) on 16 vCPUs (Intel Xeon), summing to 17 min.", "r²SCAN single point (22 atoms, 720 k-points): 10 s on one H100 GPU.", "Together these used 10 vCPU-hours and 10 s of an H100.", "These runs were for 5 cuts of its faces together."]}}